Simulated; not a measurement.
{"formula": "Ag3Au2Zn", "space_group": "Cmmm", "property": "orbital make-up of the electronic states", "method": {"name": "r²SCAN, with Löwdin's projections of the states", "program": "our DFT code", "known_error": "In our tests on 61 crystals, our DFT code and VASP agreed within 0.05 eV on a centre and 1 point on a share nine times in ten, but another choice of orbitals often changes a share by 10 to 60% of itself, and typically moves a centre by 0.1 eV, or by 0.3 for an early metal's d and 0.7 for a metal's p."}, "notes": ["Our DFT code projects the states on free atoms' orbitals, made orthogonal by Löwdin's method, and our own script averages over energy, so counts and shares are approximate.", "A shell's centre is the mean energy of the middle 80% of its filled states, over all its element's atoms, and its marks are the means around their 10% and 90% points. Its count includes its share of the bonds, so a formally empty shell has one too.", "In our tests against measurement (in arXiv:1505.05245 and arXiv:2007.11150), r²SCAN put the d states of Zn and Cd 1.6 to 3.2 eV too high.", "Energies are from the Fermi level, and states are counted down to −12 eV, or −17 for Zn 3d. A shell may have gaps between its marks, so its centre is a mean and needn't be a level. Weight in a distant band can pull a mark far out, and the centre too.", "Densities of states are of both spins, and are converged to about 5%, except beside narrow peaks and in dips. Those at the Fermi level are averaged over about 0.1 eV, so beside a steep edge they take in its tail.", "These states are calculated without spin–orbit coupling, which would split Au 5d."], "caution": "Some of these results are doubtful; see the notes after them.", "values": {"filled_shells": {"Ag 4d": {"electrons_per_atom": 9.9, "centre_eV": -4.89, "lower_mark_eV": -6.4, "upper_mark_eV": -3.3}, "Au 5d": {"electrons_per_atom": 9.8, "centre_eV": -4.54, "lower_mark_eV": -6.3, "upper_mark_eV": -3.0}, "Zn 3d": {"electrons_per_atom": 10.0, "centre_eV": -7.72, "lower_mark_eV": -7.9, "upper_mark_eV": -6.9}}, "states_at_the_fermi_level_per_eV_per_atom": 0.27, "mean_states_per_eV_per_atom_in_ranges_from_the_fermi_level": {"−1.5 to 0 eV": 0.25, "−0.3 to 0 eV": 0.27, "0 to 0.3 eV": 0.27, "0 to 1.5 eV": 0.25}, "shares_at_the_fermi_level_percent": {"Ag 4d": 8, "Au 5d": 8, "the rest": 83}, "states_at_the_fermi_level_per_eV_per_atom_of_its_element": {"Ag 4d": 0.045, "Au 5d": 0.067, "Zn 3d": 0.005}}, "structure": {"cell": {"a": 3.959, "b": 12.028, "c": 4.238}, "sites": [["Ag", "2a", 0, 0, 0], ["Ag", "4i", 0, 0.3338, 0], ["Au", "4j", 0, 0.1595, 0.5], ["Zn", "2c", 0.5, 0, 0.5]], "relaxed_in": "r²SCAN", "starting_structure": "a calculated one from the Alexandria database"}, "ground_state": {"method": "r²SCAN", "program": "our DFT code", "energy_above_hull_meV_per_atom": 26, "magnetic_order": "none"}, "notes_on_the_results": {"notes": ["Within 1.5 eV of the Fermi level the density of states, per eV and atom and averaged over about 0.1 eV, is highest (0.28) at the lower end of that range. Within 1.5 eV of the Fermi level it is lowest (0.22) at −0.95 eV.", "The rest of the states lies in shells that aren't named, such as most elements' outer s, or in no orbital, as between the atoms. At the Fermi level it is so large that the named shells are a poor description. Most metals' empty p shells aren't projected on, so their neighbours' counts and shares take in part of that weight."]}, "run_times": {"this_property": ["Our DFT code, r²SCAN single point with density of states (6 atoms, 900 k-points, 5,184-point k-mesh for the density of states): 21 s on 16 vCPUs (AMD EPYC)."]}}